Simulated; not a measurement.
{"formula": "Rb3MnF5", "space_group": "I4/mcm", "property": "effective masses", "method": {"name": "r²SCAN+U without spin–orbit coupling or phonons, as the bare bands' conductivity masses, averaged over each edge's carriers at 300 K", "program": "The DFT code and BoltzTraP2 26.3.1"}, "notes": ["A carrier's mass is the harmonic mean over directions.", "The distance to the next band is the least at one k-point, among the states within 0.1 eV of the edge.", "The moments are held in their order, which a real crystal may have lost at 300 K. Another order, even of nearly the same energy, can halve or double a heavy mass.", "Values are capped at 50 mₑ. A heavier mass is only rough, and the interpolation's noise can make it far too light.", "These masses can depend strongly on the U, and with the same U two codes differed by a quarter in one of our tests. Real carriers in such a crystal may hop as small polarons, which are left out.", "Coordinates of k are in the reciprocal axes of the conventional cell.", "The remaining notes are on the crystal's structure and ground state.", "In our tests on five chlorides and bromides, the gap in r²SCAN with a U was up to 1.5 eV too narrow. We have tested no fluoride, whose gap may be several eV too narrow.", "r²SCAN+U can choose the wrong magnetic order, or give one to a crystal that really has none."], "caution": "Some of these results are doubtful; see the notes after them.", "values": {"electron_mass_mₑ": 0.56, "electron_masses_by_direction_mₑ": {"in the ab plane": 0.57, "along c": 0.55}, "electron_density_of_states_mass_mₑ": 0.56, "effective_density_of_conduction_states_at_300_K_per_cm3": 1e+19, "conduction_bottom_at": "Γ", "distance_to_the_next_conduction_band_of_its_spin_eV": 1.51, "hole_mass_mₑ": "over 50", "hole_masses_by_direction_mₑ": {"in the ab plane": "over 50", "along c": "over 50"}, "hole_density_of_states_mass_mₑ": 43, "effective_density_of_valence_states_at_300_K_per_cm3": 7.1e+21, "valence_top_at": "zone-boundary point k = (0, 0, 1)", "distance_to_the_next_valence_band_of_its_spin_eV": 0.0}, "structure": {"cell": {"a": 7.451, "c": 12.648}, "sites": [["Rb", "4a", 0, 0, 0.25], ["Rb", "8h", 0.1715, 0.6715, 0], ["Mn", "4b", 0, 0.5, 0.25], ["F", "4c", 0, 0, 0], ["F", "16l", 0.1462, 0.6462, 0.3473]], "relaxed_in": "r²SCAN+U (U = 1.7 eV on Mn)", "starting_structure": "a calculated one from the Open Quantum Materials Database"}, "ground_state": {"method": "r²SCAN+U", "program": "dft", "energy_above_hull_meV_per_atom": 84, "magnetic_order": "antiferromagnetic"}, "notes_on_the_results": {"notes": ["Holes, whose edge lies at the zone-boundary point k = (0, 0, 1): 490 mₑ in the ab plane and 200 along c, with a harmonic mean of 330. Their density-of-states mass, with all bands and valleys, is 43.2 mₑ. Two bands of one spin meet at the edge, to within 5 meV.", "A check of the slopes at some points suggests that the interpolation makes the holes about 8% too heavy."], "on_the_method": {"known_error": "We have no test on magnets or on bands as narrow as its holes', whose masses depend strongly on the functional and the U, and whose real carriers often hop as small polarons."}}, "run_times": {"this_property": ["r²SCAN+U single point with band energies, 5 runs (18 atoms, 5×5×5 k-mesh, spin-polarised): from 41 s (bands at 63 k-points) to 2.8 min (bands at 320 k-points) on 16 vCPUs (Intel Xeon), summing to 6.5 min.", "BoltzTraP2, band interpolation and Boltzmann transport (18 atoms, 8 bands, 94 irreducible k-points): 3 s on 4 vCPUs (AMD EPYC).", "Together these used 1.7 vCPU-hours."]}}